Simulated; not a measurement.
{"formula": "YPdAuZn", "space_group": "R3m", "property": "Bader charges", "method": {"name": "r²SCAN, with Bader's analysis of the density", "program": "our DFT code", "known_error": "In our tests on over 100 crystals, our DFT code's and VASP's mean charges of an element differed by 0.01 e in the median, and by about 0.3 e at most, in perchlorates, where our DFT code's match a calculation with all the electrons."}, "notes": ["A Bader charge is not an oxidation state: in a salt it's usually smaller, and in an alloy it also counts how the atoms share the space.", "Our own script averages the atoms' charges, and gives any maximum of the density on a bond between two like atoms of a non-metal or metalloid to those atoms.", "Electrons between the atoms, as in an electride, count as an atom's unless the density has a maximum there.", "The values leave out spin–orbit coupling."], "structure": {"cell": {"a": 4.444, "c": 13.562}, "sites": [["Y", "3a", 0, 0, 0], ["Pd", "3a", 0, 0, 0.2161], ["Au", "3a", 0, 0, 0.7814], ["Zn", "3a", 0, 0, 0.5134]], "relaxed_in": "r²SCAN", "starting_structure": "a calculated one from the Alexandria database"}, "values": {"mean_charges_e": {"Y": 1.79, "Pd": -0.93, "Au": -1.14, "Zn": 0.28}, "mean_basin_volumes_Å3": {"Y": 15.1, "Pd": 22.1, "Au": 25.5, "Zn": 14.6}}, "ground_state": {"method": "r²SCAN", "program": "our DFT code", "energy_above_hull_meV_per_atom": 70, "magnetic_order": "none"}, "run_times": {"this_property": ["Our DFT code, r²SCAN single point with Bader charges (4 atoms, 2,700 k-points): 25 s on 4 vCPUs (AMD EPYC)."]}}